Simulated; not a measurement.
{"case": "K as an interstitial at the interface of SiO₂ on 4H-SiC(0001)", "method": "The results below are calculated by density functional theory, and not measured. Each follows the name of its functional. The learned potential PET-MAD relaxed 135 starting structures. From its lowest, the roomiest holes, forms found in other regions and displacements of the best, r²SCAN in our DFT code (PAW, 500 eV, Gaussian smearing of 0.1 eV) relaxed 26 to 0.02 eV/Å on a shifted 3×3 k-mesh, and gave the listed sites' values on 6×6. The slab has a dipole correction. Its two ends are held, at the distance that PET-MAD's relaxation or else the clean cell gave, unless r²SCAN's stress across it was over 0.3 GPa and so reset that. HSE06, also in our DFT code, ran on the whole cell at r²SCAN's structures. Its value is its difference from r²SCAN on 3×3, added to r²SCAN's. Taking that on 2×2 instead moves the energies and shifts that are given by up to 0.03 eV. For 1 of HSE06's sites our DFT code warned that a state with a gap or unpaired electrons might lie lower, which wasn't pursued. For the lower density, only each region's lowest site, and any undistorted rival of a distorted one, were relaxed again by r²SCAN in a wider cell, with spin where they had it and values on 3×3. The meshes leave a change of under about 0.03 eV between the densities unresolved. A site has spin only where a moment is given. Nothing has spin–orbit coupling.", "check_against_measurements": "This method failed its check against measurements: at Si/SiO₂, r²SCAN missed six segregation energies from silicon's interior by 0.46 eV (root mean square), binding all five donors and acceptors 0.4 to 0.5 eV too weakly, and HSE06 did no better. Four energies that involve the oxide's interior put the dopant 2.5 to 4.6 eV too high there, and five potential steps missed measured changes in the band offset, mostly at unknown densities of dopant, by 1.06 eV, against 0.64 eV for guessing no change. No measurement tested the offsets themselves, which site is lowest, or any interface but SiO₂ on Si and on SiC.", "numerical_checks": "In 13 cases at insulators, r²SCAN single points in VASP came within 0.06 eV of our DFT code's for one segregation energy each and any shift, and a finer k-mesh moved those by up to 0.03 eV. A longer search found one lower site for that energy, of N by 0.18 eV, and a form of Se in Si that only a dense sheet can take.", "limits": "This is one ordered interface at 0 K, with one dopant atom in each cell. It has no steps, dislocations, vacancies, clusters or second phases, which can dominate a real sample, and nothing tests whether so much of the dopant would dissolve.", "interface": "Calculated figures here are r²SCAN's, unless another method is named. The slab has 24 Å of 4H-SiC(0001), at r²SCAN's lattice constant (a = 3.077 Å), under 14 Å of SiO₂. This is its Si face, with no excess carbon. Its top bilayer is turned against the next, so the outer C plane is on a hexagonal site. The oxide strains that face, and stretches some Si–C bonds to 1.95 Å, against 1.89 in the crystal. The crystal is polar, and the clean slab has no carriers to screen that, so an electron's energy in it rises by 0.20 eV/nm towards the oxide. A dopant's carriers can screen this field, which then adds to its shift. The oxide is one small network of SiO₄ tetrahedra, of about 2.3 g/cm³ on average, which stands in for the glass but repeats with the cell. The middle of its widest cage is about 3.1 Å from the nearest atom. No bond dangles, and hydrogen closes both outer faces. The cell has seven Si atoms that bond both to O and to the semiconductor, with which they are counted. They lie in one plane, and each has one O neighbour. It is from 192 networks that were annealed by switching bonds under a model of springs. Of the denser ones, the learned potential PET-MAD picked and annealed four of low energy, and r²SCAN's energies chose among those. A real interface has many local structures, and this is only one. It was relaxed in r²SCAN with its top free, and its outer atoms at both ends are held from then on. Two dozen coolings of 3 ps with PET-MAD, which began at 700 to 1900 K, reached no lower structure (by more than 0.015 eV, once r²SCAN had relaxed the nearest).", "definitions": "The segregation energy is that of the cell with K on the lowest site found at the interface, less that with it on the lowest found in one side's interior, both as an interstitial. It is negative where the dopant prefers the interface, which reaches from about 2.4 Å under the boundary to 3.6 Å over it. The boundary is the height at which 4H-SiC, below, meets SiO₂. The energies in sites count from that lowest site at the interface. Every cell is neutral and has one dopant, so in an interior too the dopants form a sheet. Its carriers can pass to the other side, 1 to 2 nm away, so that reference isn't a bulk crystal's at a set Fermi level. The shift, or potential step, is the rise that the dopant gives to the bands of SiO₂ against those of 4H-SiC, from the electrostatic potential at each side's deep atoms. It wasn't tried in place of Si, C or O, where it may lie lower.", "warnings": ["Some of these results are doubtful; see the notes after them."], "dopant_density_in_1e14_per_cm2": 1.74, "segregation_energy_eV": {"from the interior of 4H-SiC": {"r2SCAN": -11.89, "HSE06": -11.66}, "from the interior of SiO₂": {"r2SCAN": null, "HSE06": null}}, "potential_step_eV": {"r2SCAN": null, "HSE06": null}, "lowest_site_at_the_interface": {"relaxed_in": "r2SCAN", "place": "the interface", "sort": "as an interstitial", "height_over_the_boundary_A": 2.1, "neighbours": "8 O at 2.29 to 2.89 Å and 2 Si at 2.71 to 2.87 Å"}, "partition_energy_eV": {"inside SiO₂ less inside 4H-SiC": {"r2SCAN": null, "HSE06": null}}, "at_a_lower_density_in_r2SCAN": {"dopant_density_in_1e14_per_cm2": 0.58, "segregation_energy_eV": {"from the interior of 4H-SiC": -12.65, "from the interior of SiO₂": null}, "potential_step_eV": -1.27, "neighbours_at_the_interface": "8 O at 2.34 to 2.85 Å and 1 Si at 2.79 Å"}, "sites": [{"relaxed_in": "r2SCAN", "place": "the interior of 4H-SiC", "sort": "as an interstitial", "height_over_the_boundary_A": -12.5, "neighbours": "6 C at 2.19 to 2.43 Å and 6 Si at 2.23 to 2.54 Å", "counts_as_the_interface": false, "energy_eV": {"r2SCAN": 11.89, "HSE06": 11.66}, "raises_the_upper_ends_levels_against_the_lowers_by_eV": {"r2SCAN": -0.17}}, {"relaxed_in": "r2SCAN", "place": "the interface", "sort": "as an interstitial", "height_over_the_boundary_A": -2.4, "neighbours": "6 C at 2.18 to 2.45 Å and 6 Si at 2.23 to 2.54 Å", "counts_as_the_interface": true, "energy_eV": {"r2SCAN": 12.22}, "potential_step_eV": {"r2SCAN": -0.89}}, {"relaxed_in": "r2SCAN", "place": "the interface", "sort": "as an interstitial", "height_over_the_boundary_A": -2.3, "neighbours": "10 Si at 2.19 to 3.35 Å and 10 C at 2.20 to 3.26 Å", "largest_move_of_another_atom_A": 1.1, "moment_muB": {"r2SCAN": 1.0}, "counts_as_the_interface": true, "energy_eV": {"r2SCAN": 9.18}, "potential_step_eV": {"r2SCAN": 0.3}}, {"relaxed_in": "r2SCAN", "place": "the interface", "sort": "as an interstitial", "height_over_the_boundary_A": 1.5, "neighbours": "6 O at 2.23 to 3.02 Å and 3 Si at 2.77 to 2.98 Å", "counts_as_the_interface": true, "energy_eV": {"r2SCAN": 0.66}, "potential_step_eV": {"r2SCAN": -2.66}}, {"relaxed_in": "r2SCAN", "place": "the interface", "sort": "as an interstitial", "height_over_the_boundary_A": 2.1, "neighbours": "8 O at 2.29 to 2.89 Å and 2 Si at 2.71 to 2.87 Å", "counts_as_the_interface": true, "energy_eV": {"r2SCAN": 0.0, "HSE06": 0.0}, "potential_step_eV": {"r2SCAN": null, "HSE06": null}}, {"relaxed_in": "r2SCAN", "place": "the interior of SiO₂", "sort": "as an interstitial", "height_over_the_boundary_A": 5.6, "neighbours": "6 O at 2.71 to 3.15 Å", "counts_as_the_interface": false, "energy_eV": {"r2SCAN": -1.81}, "raises_the_upper_ends_levels_against_the_lowers_by_eV": {"r2SCAN": -2.81}}], "change_in_an_electrons_potential_energy": {"about": "In r²SCAN, with the dopant on that lowest site: the median over the other atoms in slices of 4 Å, against the deep atoms of 4H-SiC.", "height_over_the_boundary_A": [-24, -22, -18, -14, -10, -6, -2, 2, 6, 10, 13], "eV": [0.05, 0.04, 0.03, -0.05, -0.18, -0.36, -0.96, -2.51, -2.77, -2.74, -2.68]}, "why_null": ["For r²SCAN's segregation energy from SiO₂, HSE06's segregation energy from SiO₂, r²SCAN's partition energy, HSE06's partition energy and the lower density's energy from SiO₂: inside SiO₂ the dopant trades charge with 4H-SiC, so that its energy there is largely that of charging the slab, and depends on its depth.", "For r²SCAN's shift, HSE06's shift and a shift in sites: the doped cell has a partly filled band or bent bands, so that the shift depends on where it's read."], "structures": {"about": "Cartesian positions in Å, both relaxed in r²SCAN. The doped one has the lowest site at the interface, and began with the dopant in a hole of the clean one. Atoms count from 1.", "cell": [[8.1421, 0.0, 0.0], [-4.0711, 7.0513, 0.0], [0.0, 0.0, 53.0045]], "boundary_z": 31.71, "held_atoms": [127, 128, 129, 130, 131, 132, 133, 134, 135, 136, 137, 138, 139, 140, 141, 142, 143, 144, 145, 146, 147, 152, 155, 157, 167, 168, 169, 184, 185, 192, 200, 204, 209], "clean": ["Si 6.969 1.342 30.853", "Si 3.491 5.376 30.814", "Si 4.032 2.375 30.948", "Si 0.632 6.305 31.010", "Si 1.122 3.301 30.806", "Si 1.724 0.345 30.861", "Si -1.759 4.384 30.957", "C 4.659 4.025 30.287", "C 5.204 0.984 30.384", "C 1.739 4.991 30.256", "C -1.143 6.050 30.363", "C 2.331 2.001 30.229", "C -0.636 3.034 30.238", "C 4.061 7.049 30.206", "Si 4.655 4.021 28.390", "Si 5.217 0.991 28.431", "Si 1.734 5.017 28.373", "Si -1.158 6.041 28.423", "Si 2.328 2.005 28.363", "Si -0.610 3.023 28.366", "Si 4.065 7.046 28.348", "C 6.955 1.336 27.750", "C 3.482 5.356 27.740", "C 4.077 2.340 27.756", "C 0.575 6.373 27.769", "C 1.148 3.343 27.737", "C 1.749 0.322 27.743", "C -1.753 4.376 27.749", "Si 6.964 1.335 25.865", "Si 3.483 5.359 25.859", "Si 4.073 2.342 25.868", "Si 0.574 6.375 25.874", "Si 1.154 3.347 25.859", "Si 1.744 0.324 25.861", "Si -1.752 4.368 25.864", "C 2.317 6.706 25.239", "C 5.812 2.685 25.236", "C 2.902 3.680 25.236", "C 3.487 0.665 25.237", "C -0.006 4.697 25.238", "C 0.572 1.667 25.240", "C -2.916 5.702 25.230", "Si 2.319 6.708 23.346", "Si 5.811 2.682 23.345", "Si 2.903 3.685 23.345", "Si 3.486 0.665 23.345", "Si -0.005 4.697 23.346", "Si 0.575 1.671 23.347", "Si -2.914 5.702 23.342", "C 6.973 1.336 22.711", "C 3.483 5.365 22.710", "C 4.067 2.344 22.709", "C 0.576 6.373 22.709", "C 1.157 3.351 22.713", "C 1.740 0.330 22.710", "C -1.749 4.360 22.709", "Si 6.974 1.337 20.826", "Si 3.484 5.367 20.825", "Si 4.067 2.345 20.825", "Si 0.577 6.374 20.825", "Si 1.158 3.352 20.826", "Si 1.740 0.331 20.825", "Si -1.749 4.360 20.825", "C 4.648 4.024 20.198", "C 5.230 1.002 20.197", "C 1.740 5.031 20.198", "C -1.168 6.039 20.197", "C 2.322 2.009 20.198", "C -0.586 3.016 20.198", "C 4.066 7.046 20.198", "Si 4.649 4.025 18.306", "Si 5.230 1.003 18.306", "Si 1.741 5.032 18.306", "Si -1.167 6.039 18.306", "Si 2.322 2.010 18.306", "Si -0.585 3.017 18.306", "Si 4.067 7.047 18.306", "C 6.975 1.339 17.671", "C 3.486 5.368 17.671", "C 4.067 2.346 17.671", "C 0.578 6.375 17.671", "C 1.159 3.353 17.671", "C 1.741 0.331 17.671", "C -1.748 4.361 17.671", "Si 6.976 1.340 15.786", "Si 3.487 5.369 15.786", "Si 4.068 2.347 15.786", "Si 0.579 6.376 15.786", "Si 1.160 3.354 15.786", "Si 1.742 0.332 15.786", "Si -1.748 4.362 15.786", "C 2.324 6.712 15.158", "C 5.813 2.683 15.159", "C 2.905 3.690 15.159", "C 3.487 0.668 15.159", "C -0.003 4.698 15.158", "C 0.579 1.676 15.158", "C -2.911 5.705 15.159", "Si 2.325 6.714 13.267", "Si 5.814 2.684 13.267", "Si 2.906 3.692 13.267", "Si 3.488 0.670 13.267", "Si -0.002 4.699 13.267", "Si 0.580 1.677 13.267", "Si -2.910 5.706 13.267", "C 6.977 1.341 12.632", "C 3.488 5.370 12.632", "C 4.069 2.348 12.632", "C 0.580 6.378 12.632", "C 1.162 3.356 12.632", "C 1.743 0.334 12.632", "C -1.746 4.363 12.632", "Si 6.978 1.342 10.748", "Si 3.489 5.371 10.748", "Si 4.070 2.349 10.748", "Si 0.581 6.379 10.748", "Si 1.162 3.357 10.748", "Si 1.744 0.335 10.748", "Si -1.746 4.364 10.748", "C 4.652 4.028 10.119", "C 5.233 1.006 10.119", "C 1.744 5.036 10.119", "C -1.164 6.043 10.119", "C 2.326 2.014 10.119", "C -0.582 3.021 10.119", "C 4.070 7.050 10.119", "Si 4.653 4.029 8.230", "Si 5.234 1.007 8.230", "Si 1.745 5.037 8.230", "Si -1.163 6.044 8.230", "Si 2.326 2.015 8.230", "Si -0.582 3.022 8.230", "Si 0.000 0.000 8.230", "C 6.979 1.343 7.600", "C 3.489 5.372 7.600", "C 4.071 2.350 7.600", "C 0.582 6.380 7.600", "C 1.163 3.358 7.600", "C 1.745 0.336 7.600", "C -1.745 4.365 7.600", "H 6.979 1.343 6.500", "H 3.489 5.372 6.500", "H 4.071 2.350 6.500", "H 0.582 6.380 6.500", "H 1.163 3.358 6.500", "H 1.745 0.336 6.500", "H -1.745 4.365 6.500", "Si 2.563 0.728 38.638", "Si -1.927 4.699 34.192", "Si -1.188 3.222 40.634", "Si 5.130 0.750 40.092", "Si 1.075 5.121 44.798", "Si -3.069 6.797 43.094", "Si 3.057 0.269 35.656", "Si 4.075 5.127 45.480", "Si 0.881 3.168 38.466", "Si 5.266 2.321 45.052", "Si 4.109 0.319 43.062", "Si -0.133 2.640 43.527", "Si 6.067 0.109 36.012", "Si -0.469 2.518 35.672", "Si 2.620 5.672 38.613", "Si 2.238 5.508 33.497", "Si -2.927 5.690 40.315", "Si 0.506 1.630 33.084", "Si 3.608 3.040 34.085", "H 4.682 5.982 46.504", "H -0.033 5.369 45.731", "H 5.570 1.345 46.106", "O -1.750 6.455 39.523", "O 4.087 1.193 38.930", "O -1.762 4.517 32.585", "O 0.964 3.048 32.415", "O -1.464 6.823 43.211", "O 4.400 0.659 41.521", "O -0.224 3.769 39.466", "O 3.928 2.509 32.571", "O 2.598 6.550 34.653", "O 0.910 6.026 32.643", "O -2.345 4.309 40.908", "O 1.534 0.516 32.488", "O 0.241 2.743 37.068", "O 2.285 0.479 37.065", "O -1.512 2.813 44.337", "O 4.529 5.576 43.989", "O 0.378 1.120 43.651", "O 2.001 4.269 38.153", "O 3.469 5.469 32.439", "O -3.492 6.573 41.548", "O -0.336 3.011 41.977", "O 0.444 6.744 36.070", "O 4.530 3.593 45.716", "O -1.804 6.224 34.747", "O 2.324 4.043 34.214", "O -0.728 3.915 34.934", "O 4.848 3.941 34.616", "O 3.303 1.703 34.938", "O 1.051 6.228 43.601", "O 7.148 1.357 32.490", "O 2.467 5.239 45.605", "O 0.491 1.647 34.682", "O 6.319 1.827 40.148", "O 2.778 6.615 37.312", "O 4.284 1.660 43.942", "O 1.674 6.361 39.721", "O 1.541 1.866 39.154", "O 4.055 5.384 39.257", "O 6.295 1.707 35.925", "O 0.965 3.634 44.163"], "doped": ["Si 7.016 1.362 30.691", "Si 3.499 5.404 30.737", "Si 3.999 2.429 30.834", "Si 0.634 6.347 30.903", "Si 1.134 3.339 30.699", "Si 1.754 0.362 30.756", "Si -1.754 4.395 30.869", "C 4.664 4.058 30.230", "C 5.211 1.033 30.362", "C 1.750 5.031 30.207", "C -1.130 6.061 30.310", "C 2.325 2.027 30.143", "C -0.620 3.067 30.166", "C 4.089 7.057 30.133", "Si 4.660 4.045 28.297", "Si 5.219 1.021 28.332", "Si 1.743 5.045 28.282", "Si -1.154 6.057 28.323", "Si 2.329 2.028 28.256", "Si -0.602 3.051 28.266", "Si 4.080 7.056 28.249", "C 6.963 1.354 27.703", "C 3.487 5.374 27.680", "C 4.081 2.364 27.696", "C 0.581 6.397 27.716", "C 1.154 3.370 27.678", "C 1.759 0.340 27.680", "C -1.750 4.395 27.686", "Si 6.968 1.353 25.795", "Si 3.486 5.377 25.785", "Si 4.076 2.360 25.792", "Si 0.578 6.394 25.801", "Si 1.158 3.369 25.785", "Si 1.749 0.341 25.786", "Si -1.748 4.385 25.788", "C 2.321 6.724 25.181", "C 5.816 2.701 25.177", "C 2.906 3.698 25.175", "C 3.492 0.682 25.176", "C -0.003 4.716 25.179", "C 0.575 1.685 25.183", "C -2.913 5.718 25.169", "Si 2.323 6.724 23.280", "Si 5.815 2.696 23.278", "Si 2.907 3.700 23.277", "Si 3.490 0.680 23.278", "Si -0.002 4.712 23.279", "Si 0.578 1.686 23.281", "Si -2.911 5.717 23.275", "C 6.976 1.351 22.652", "C 3.486 5.380 22.650", "C 4.071 2.359 22.649", "C 0.580 6.389 22.649", "C 1.160 3.366 22.653", "C 1.744 0.345 22.651", "C -1.746 4.374 22.649", "Si 6.977 1.350 20.761", "Si 3.487 5.379 20.760", "Si 4.070 2.358 20.759", "Si 0.580 6.387 20.759", "Si 1.161 3.364 20.761", "Si 1.743 0.343 20.760", "Si -1.746 4.372 20.759", "C 4.650 4.036 20.138", "C 5.232 1.014 20.138", "C 1.742 5.043 20.138", "C -1.165 6.051 20.138", "C 2.324 2.022 20.138", "C -0.584 3.028 20.138", "C 4.069 7.058 20.139", "Si 4.651 4.035 18.244", "Si 5.233 1.013 18.244", "Si 1.743 5.042 18.244", "Si -1.164 6.050 18.244", "Si 2.325 2.020 18.244", "Si -0.583 3.027 18.244", "Si 4.070 7.057 18.244", "C 6.978 1.348 17.613", "C 3.488 5.378 17.614", "C 4.070 2.356 17.613", "C 0.581 6.385 17.613", "C 1.162 3.363 17.613", "C 1.744 0.341 17.613", "C -1.746 4.370 17.614", "Si 6.979 1.347 15.726", "Si 3.489 5.377 15.726", "Si 4.071 2.355 15.726", "Si 0.582 6.384 15.726", "Si 1.163 3.362 15.726", "Si 1.745 0.340 15.726", "Si -1.745 4.369 15.726", "C 2.327 6.720 15.102", "C 5.816 2.690 15.102", "C 2.908 3.698 15.102", "C 3.490 0.676 15.102", "C 0.000 4.705 15.102", "C 0.582 1.683 15.102", "C -2.908 5.712 15.102", "Si 2.326 6.718 13.209", "Si 5.815 2.689 13.209", "Si 2.907 3.696 13.209", "Si 3.489 0.674 13.209", "Si -0.001 4.704 13.209", "Si 0.581 1.682 13.209", "Si -2.909 5.711 13.209", "C 6.978 1.346 12.577", "C 3.489 5.375 12.577", "C 4.070 2.353 12.577", "C 0.581 6.382 12.577", "C 1.162 3.360 12.577", "C 1.744 0.338 12.577", "C -1.746 4.368 12.577", "Si 6.978 1.345 10.693", "Si 3.489 5.374 10.693", "Si 4.070 2.352 10.693", "Si 0.581 6.381 10.693", "Si 1.162 3.359 10.693", "Si 1.744 0.337 10.693", "Si -1.746 4.367 10.693", "C 4.652 4.031 10.065", "C 5.233 1.009 10.065", "C 1.744 5.038 10.065", "C -1.164 6.045 10.065", "C 2.325 2.016 10.065", "C -0.582 3.023 10.065", "C 4.070 7.053 10.065", "Si 4.653 4.029 8.177", "Si 5.234 1.007 8.177", "Si 1.745 5.037 8.177", "Si -1.163 6.044 8.177", "Si 2.326 2.015 8.177", "Si -0.582 3.022 8.177", "Si 0.000 0.000 8.177", "C 6.979 1.343 7.548", "C 3.489 5.372 7.548", "C 4.071 2.350 7.548", "C 0.582 6.380 7.548", "C 1.163 3.358 7.548", "C 1.745 0.336 7.548", "C -1.745 4.365 7.548", "H 6.979 1.343 6.448", "H 3.489 5.372 6.448", "H 4.071 2.350 6.448", "H 0.582 6.380 6.448", "H 1.163 3.358 6.448", "H 1.745 0.336 6.448", "H -1.745 4.365 6.448", "Si 2.490 0.603 38.591", "Si -2.010 4.678 34.128", "Si -1.271 3.126 40.664", "Si 4.961 0.690 40.145", "Si 1.075 5.121 44.798", "Si -3.017 6.812 43.165", "Si 3.025 0.295 35.568", "Si 4.075 5.127 45.480", "Si 0.840 3.013 38.514", "Si 5.266 2.321 45.052", "Si 4.085 0.290 43.123", "Si -0.132 2.640 43.526", "Si 6.147 -0.045 36.083", "Si -0.353 2.494 35.686", "Si 2.535 5.518 38.793", "Si 2.217 5.556 33.426", "Si -2.880 5.675 40.359", "Si 0.618 1.658 32.965", "Si 3.398 3.156 34.003", "H 4.682 5.982 46.504", "H -0.033 5.369 45.731", "H 5.570 1.345 46.106", "O -1.709 6.281 39.425", "O 3.954 1.199 38.973", "O -1.784 4.443 32.553", "O 1.011 3.101 32.345", "O -1.443 6.782 43.470", "O 4.173 0.550 41.541", "O -0.409 3.546 39.370", "O 3.744 2.638 32.498", "O 2.660 6.537 34.653", "O 0.916 6.149 32.620", "O -2.383 4.259 40.943", "O 1.645 0.534 32.423", "O 0.516 2.943 36.944", "O 2.289 0.422 37.001", "O -1.512 2.813 44.337", "O 4.529 5.576 43.989", "O 0.387 1.128 43.678", "O 2.092 3.991 38.676", "O 3.455 5.459 32.406", "O -3.277 6.643 41.585", "O -0.331 2.990 41.963", "O 0.474 6.887 35.923", "O 4.531 3.593 45.716", "O -1.791 6.196 34.699", "O 2.144 4.139 34.243", "O -0.937 3.788 34.958", "O 4.711 3.969 34.550", "O 3.178 1.770 34.871", "O 1.089 6.232 43.601", "O 7.306 1.329 32.338", "O 2.467 5.239 45.605", "O 0.494 1.666 34.580", "O 6.169 1.722 40.332", "O 2.621 6.177 37.324", "O 4.284 1.660 43.942", "O 1.495 6.310 39.728", "O 1.289 1.569 39.080", "O 3.992 5.504 39.420", "O 6.586 1.518 36.215", "O 0.965 3.634 44.163", "K 5.487 1.458 33.726"]}, "notes_on_the_results": {"warnings": ["The cell's built-in field acts on any carriers that the dopant frees, so its values depend on the layers' thickness.", "In r²SCAN the segregation energy from 4H-SiC changes by −0.76 eV at the lower density, so the main value isn't a lone dopant's."]}, "run_times": ["r²SCAN relaxation in our DFT code, 46 runs (209 to 210 atoms): 86 to 1,230 s each on 16 vCPUs (AMD EPYC, Intel Xeon).", "search of the dopant's sites with the learned potential PET-MAD (209 atoms): 693 s on 16 vCPUs (Intel Xeon).", "r²SCAN single point in our DFT code, 14 runs (209 to 210 atoms): 41 to 444 s each on 16 vCPUs (AMD EPYC).", "r²SCAN single point in our DFT code, 4 runs (210 to 628 atoms): 201 to 642 s each on 32 vCPUs (AMD EPYC).", "HSE06 single point in our DFT code, 3 runs (209 to 210 atoms): 189 to 195 s each on 32 vCPUs (AMD EPYC).", "HSE06 single point in our DFT code, 3 runs (209 to 210 atoms): 113 to 183 s each on 16 vCPUs (AMD EPYC).", "r²SCAN relaxation in our DFT code, 3 runs (627 to 628 atoms): 175 to 1,117 s each on 32 vCPUs (AMD EPYC).", "r²SCAN band edges of a bulk crystal in our DFT code, 2 runs (8 atoms): 5 to 8 s each on 16 vCPUs (AMD EPYC).", "HSE06 band edges of a bulk crystal in our DFT code (8 atoms): 15 s on 16 vCPUs (AMD EPYC)."]}